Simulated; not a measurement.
{"formula": "RbBiSiTe4", "space_group": "P2_1/m", "property": "relaxed structure and formation energy", "method": {"name": "r²SCAN+rVV10", "program": "dft"}, "notes": ["A learned potential took the relaxation's first steps, and DFT finished it. No distortion of lower symmetry was looked for, except any that an order of spins or orbitals brings, so the crystal may be unstable against one.", "The values with spin–orbit coupling rest on a further run, with no atom moved. All the others leave it out. In our tests on four compounds of Pb, formation energies lay 0.12 eV per atom below measured enthalpies on average without the coupling, and 0.03 below with it.", "The hull is built from a list of measured and predicted phases of these elements, in the same method. Most of those were relaxed by a learned potential and then loosely by DFT, which in a few left the potential's cell as it was.", "Without spin–orbit coupling, which lowers free atoms of Tl, Pb, Bi and Po, the cohesive energy is too high.", "A label such as Te1 counts that element's sites, in the structure's order.", "Our list of phases has no other structure of this formula, so none was compared.", "Its two gaps alone don't show whether spin–orbit coupling has inverted the bands.", "Without spin–orbit coupling, the gap in r²SCAN+rVV10 of a compound of Pb, Bi or Po can be far wider than the real one, as it is in PbTe and Bi₂Te₃.", "With spin–orbit coupling a gap in r²SCAN+rVV10 is usually too narrow, unless the bands are inverted, so it needn't be nearer the real one than the gap without."], "values": {"formation_energy_eV_per_atom": -0.436, "energy_above_hull_meV_per_atom": 46, "cohesive_energy_eV_per_atom": 3.04, "band_gap_eV": 0.75, "gap_is_direct": true, "least_direct_gap_eV": 0.75, "density_g_per_cm3": 5.45, "volume_Å3_per_atom": 36.25, "magnetic_order": "none", "formation_energy_with_spin_orbit_eV_per_atom": -0.401, "band_gap_with_spin_orbit_eV": 0.54, "least_direct_gap_with_spin_orbit_eV": 0.54, "dimensions_of_bonding": 3, "is_polar": false, "nearest_neighbours_Å": {"Si–Te": 2.48, "Bi–Te": 3.05, "Rb–Te": 3.54}, "neighbours": {"Rb": "8 Te at 3.54 to 4.01 Å [1 more Te at 4.51 Å]", "Bi": "6 Te at 3.05 to 3.28 Å [BiTe₆ trigonal prism]", "Si": "4 Te (1 at 2.48, 1 at 2.49 and 2 at 2.52 Å) [SiTe₄ tetrahedron, angles 101 to 113°]", "Te1": "1 Si at 2.49 Å, 1 Bi at 3.05 Å (Si–Te–Bi 85°) and 1 Rb at 3.54 Å", "Te2": "1 Si at 2.48 Å, 1 Bi at 3.17 Å (Si–Te–Bi 83°) and 3 Rb (1 at 3.76 and 2 at 4.01 Å)", "Te3": "1 Si at 2.52 Å, 2 Bi at 3.21 and 3.28 Å and 2 Rb at 3.75 and 3.84 Å"}, "shortest_distances_of_other_pairs_Å": {"Bi–Si": 3.76}, "lowest_mixture_of_other_formulas": [{"formula": "BiSiTe3", "space_group": "R-3", "share_of_atoms": 0.476, "formation_energy_eV_per_atom": -0.221, "structure_is_from": "OQMD"}, {"formula": "Rb2SiTe4", "space_group": "P2_1/c", "share_of_atoms": 0.333, "formation_energy_eV_per_atom": -0.715, "structure_is_by_analogy": true}, {"formula": "RbBiTe2", "space_group": "R-3m", "share_of_atoms": 0.191, "formation_energy_eV_per_atom": -0.727, "structure_is_by_analogy": true}], "energy_above_that_mixture_meV_per_atom": 46}, "structure": {"cell": {"a": 7.162, "b": 7.604, "c": 9.884, "beta": 109.46}, "sites": [["Rb", "2e", 0.2474, 0.25, 0.059], ["Bi", "2e", 0.2284, 0.25, 0.5437], ["Si", "2e", 0.7855, 0.25, 0.6756], ["Te", "2e", 0.5665, 0.25, 0.4199], ["Te", "2e", 0.5851, 0.25, 0.838], ["Te", "4f", 0.0208, 0.5063, 0.7194]], "relaxed_in": "r²SCAN+rVV10", "before_relaxation": {"source": "a calculated one from the Alexandria database", "space_group": "P2_1/m", "cell": {"a": 7.276, "b": 7.727, "c": 10.178, "beta": 108.97}, "sites": [["Rb", "2e", 0.2479, 0.25, 0.0592], ["Bi", "2e", 0.2276, 0.25, 0.5429], ["Si", "2e", 0.7814, 0.25, 0.6698], ["Te", "2e", 0.5632, 0.25, 0.4213], ["Te", "2e", 0.5779, 0.25, 0.8269], ["Te", "4f", 0.0157, 0.5038, 0.7135]]}}, "notes_on_the_results": {"notes": ["Through its 6 Te, Bi shares edges with 2 Bi and 2 Si, and corners with 2 Si. Through its 4 Te, Si shares edges with 2 Bi, and corners with 2 Bi. That count leaves out Rb.", "The formation energy is relative to bcc Rb, rhombohedral Bi, diamond Si and trigonal Te.", "No moments survive from a start with parallel spins.", "The band gap is direct, at the zone-boundary point k = (0.5, 0, −0.5). The valence bands are as high at Γ, to within 0.01 eV. Here k is in the reciprocal axes of the conventional cell."], "on_the_method": {"known_error": "On compounds with a large volume per atom in our tests, it missed measured formation enthalpies by 0.06 eV per atom and volumes by 1.7% on average. Its competing phases and elements may have used any of our builds. Put on one zero, their energies agreed within 0.13 meV per atom in nine of ten, but about one magnetic run in fifty ended in another state."}}, "run_times": {"relaxation_and_ground_state": ["The learned potential PET-MAD, first guess at the structure, which DFT may not use (14 atoms): 23 s on 4 vCPUs (Intel Xeon).", "r²SCAN+rVV10 single point (14 atoms, 24 k-points, spin-polarised): 29 s on 16 vCPUs (Intel Xeon).", "r²SCAN+rVV10 single point (14 atoms, 24 k-points): 15 s on 4 vCPUs (Intel Xeon).", "r²SCAN+rVV10 relaxation, 2 runs (14 atoms): 14 s (72 k-points, 2 steps) and 22 s (36 k-points, 10 steps) on 16 vCPUs (Intel Xeon).", "r²SCAN+rVV10 single point with band energies, 3 runs (14 atoms, 54 k-points): from 12 s (bands at 10 k-points) to 47 s (bands at 101 k-points) on 16 vCPUs (Intel Xeon), summing to 77 s.", "r²SCAN+rVV10+SOC single point with band energies, 2 runs (14 atoms, 24 k-points): 29 s (bands at 11 k-points) and 32 s (with a search for the band edges over many further k-points) on 16 vCPUs (Intel Xeon).", "Together these used 57 vCPU-minutes."]}}